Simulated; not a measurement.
{"formula": "Ni3Sn4", "space_group": "C2/m", "property": "relaxed structure and ground state", "method": {"name": "revPBE+D3", "program": "dft", "in_general": "The crystal is relaxed with density functional theory in a plane-wave PAW code, using revPBE+D3, with spin. That is revPBE, a GGA functional, with the D3(BJ) correction for dispersion forces. DFT starts from a learned potential's guess (PET-MAD or PET-OMat) where that lies near the starting structure, and from the starting structure too where the guess goes far. A few collinear magnetic orders are tried wherever a moment survives, and the relaxation keeps the starting symmetry unless such an order lowers it. All this is at 0 K, for perfectly ordered crystals, without zero-point energy, spin–orbit coupling or a Hubbard U."}, "caution": "Some of these results are doubtful; see the notes after them.", "structure": {"cell": {"a": 12.096, "b": 4.028, "c": 5.197, "beta": 105.47}, "sites": [["Ni", "2a", 0, 0, 0], ["Ni", "4i", 0.2164, 0, 0.3347], ["Sn", "4i", 0.1709, 0, 0.8104], ["Sn", "4i", 0.429, 0, 0.6861]], "relaxed_in": "revPBE+D3", "starting_structure": "a measured one from the Crystallography Open Database", "before_relaxation": {"space_group": "C2/m", "cell": {"a": 12.214, "b": 4.06, "c": 5.219, "beta": 105}, "sites": [["Ni", "2a", 0, 0, 0], ["Ni", "4i", 0.2147, 0, 0.3369], ["Sn", "4i", 0.1718, 0, 0.8123], ["Sn", "4i", 0.4286, 0, 0.6864]]}}, "values": {"volume_Å3_per_atom": 17.43, "density_g_per_cm3": 8.86, "formation_energy_eV_per_atom": -0.275, "band_gap_eV": 0.0, "magnetic_order": "none"}, "measured": ["Measured at an unlisted temperature: a = 12.214 Å, b = 4.060 Å, c = 5.219 Å and β = 105.00° (Jeitschko and Jaberg, Acta Crystallographica B 38, 598, 1982; COD 2106093). The relaxed volume is 2.4% smaller. In the measured cell, the relaxed fractional coordinates put every atom within 0.03 Å of its measured place."], "notes_on_the_results": {"notes": ["Relaxed Ni₃Sn₄: space group C2/m, 7 atoms in the primitive cell, 17.43 Å³ per atom, 8.86 g/cm³", "Neighbours: Ni1 has 6 Sn (2 at 2.52 and 4 at 2.59 Å) and 2 Ni at 2.73 Å. Ni2 has 3 Ni (2 at 2.63 and 1 at 2.73 Å) and 7 Sn at 2.63 to 2.73 Å. Sn1 has 5 Ni at 2.52 to 2.67 Å and 4 Sn (2 at 3.10 and 2 at 3.24 Å). Sn2 has 5 Ni (2 at 2.59, 2 at 2.66 and 1 at 2.73 Å) and 5 Sn at 2.91 to 3.35 Å.", "Formation energy: −0.275 eV per atom, from ferromagnetic fcc Ni (space group Fm-3m) and white Sn (space group I4_1/amd; revPBE+D3 puts this form 96 meV per atom lower than grey Sn).", "D3's coefficients for Ni aren't steady in this crystal. As its lengths go from 85% to 102%, their change moves D3's energy by 13.0 meV per atom, by the program s-dftd3. In our tests of HSE06+D3, crystals in which it moved by over 8 meV per atom typically came out 2% larger in volume than in r²SCAN+rVV10, and others 3% smaller. So this cell and its energy may be false.", "Magnetism: no moments. No lower state came from starting with parallel spins.", "Band gap (revPBE+D3): none, so it is a metal. The density of states at the Fermi level, averaged over about 0.1 eV, is 0.39 per eV per atom."], "on_the_method": {"caveats": ["D3's coefficients for Ni aren't steady in this crystal. As its lengths go from 85% to 102%, their change moves D3's energy by 13.0 meV per atom, by the program s-dftd3. In our tests of HSE06+D3, crystals in which it moved by over 8 meV per atom typically came out 2% larger in volume than in r²SCAN+rVV10, and others 3% smaller. So this cell and its energy may be false.", "D3's coefficients change steeply with this crystal's size, which may have given it a false cell, energy, modulus or magnetic order."]}}, "run_times": {"this_calculation": ["revPBE+D3 single point, 5 runs (7 atoms): from 7 s (315 k-points, light settings) to 20 s (768 k-points) on 4 vCPUs (Intel Xeon), summing to 61 s.", "revPBE+D3 relaxation (7 atoms, 315 k-points, 6 steps): 6 s on 16 vCPUs (AMD EPYC).", "revPBE+D3 single point with band energies (7 atoms, 392 k-points, bands at 524 k-points): 10 s on 16 vCPUs (AMD EPYC).", "s-dftd3, D3 dispersion energies at several volumes (7 atoms): 1 s on 4 vCPUs (AMD EPYC).", "Together these used 8.4 vCPU-minutes."]}}